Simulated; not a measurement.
{"formula": "Ag3SnP7", "space_group": "P2_1/m", "property": "vacancy", "of": {"defect": "Sn vacancy", "charge": 0}, "method": {"name": "r²SCAN supercell, relaxed in a fixed cell", "program": "dft", "known_error": "In 25 pure metals the vacancy's energy was 0.3 eV from the measured one on average and up to 1.1 eV off, and five vacancies other than O's in compounds with a gap were 0.2 to 1.1 eV too low; no alloy or metallic compound was checked, and of magnetic compounds only two oxides, whose O vacancies were 0.3 and 0.9 eV too high."}, "notes": ["It is in a supercell of 66 atoms that repeats every 10.5 Å.", "In the compound the chemical potential of Sn is at most its element's, and wherever it is lower, the vacancy costs less by as much.", "This functional tends to spread holes that may really be localised, with a distortion and a deep level, and no starting structure was made to localise a single one.", "Only the neutral defect was calculated, though in a crystal with a gap a charged one may cost less.", "The values leave out spin–orbit coupling."], "caution": "Some of these results are doubtful; see the notes after them.", "structure": {"cell": {"a": 6.387, "b": 11.139, "c": 6.539, "beta": 108.28}, "sites": [["Ag", "2e", 0.0745, 0.25, 0.3252], ["Ag", "4f", 0.3084, 0.6033, 0.684], ["Sn", "2e", 0.6922, 0.25, 0.9569], ["P", "2e", 0.2695, 0.25, 0.7257], ["P", "4f", 0.1664, 0.081, 0.8412], ["P", "4f", 0.1958, 0.5901, 0.2833], ["P", "4f", 0.2788, 0.0888, 0.195]], "relaxed_in": "r²SCAN", "starting_structure": "a measured one from the Crystallography Open Database"}, "values": {"formation_energy_with_its_atom_put_in_its_element_eV": 2.65, "the_same_with_no_atom_moved_eV": 3.08, "element_as": "grey Sn (space group Fd-3m)", "change_of_net_moment_muB": 0.0}, "ground_state": {"method": "r²SCAN", "program": "dft", "energy_above_hull_meV_per_atom": 0, "magnetic_order": "none"}, "notes_on_the_results": {"notes": ["Relaxing moves the nearest atoms: 3 P by 0.13 Å inwards on average; 3 Ag by 0.27 Å outwards on average.", "The crystal's gap in r²SCAN is 0.71 eV, and the vacancy leaves 2.0 holes in the valence band or near it. Electrons or holes crowd the band of so small a cell, and an estimate of that, 0.20 eV, has been taken off the energy. Even so, the vacancy's energy can lie 0.5 eV from a lone one's.", "A learned potential (PET-OMat) gave DFT its first guess, and found no other low minimum by pushing the atoms around this vacancy. From the undistorted crystal, DFT reached the same energy. Four further starting structures for DFT had a new bond between two of the vacancy's anions, or one anion moved into the empty site. Those gave no clearly lower form. The potential also relaxed nearby atoms of other elements into the empty site. Only its lowest result was a further starting structure for DFT, with one Ag moved in from 4.7 Å away, though the nearest Ag lies at 2.8 Å. That gave no clearly lower form. No run began with a new bond between the anions around the site that the Ag left, which might lower the form with the moved Ag. Also relaxed: the same site from a starting structure with an anion in the empty site, 0.06 eV higher, but 0.08 eV lower without our estimates for crowded bands (its largest move is P's 2.68 Å and its shortest new contact is P–P at 2.25 Å); the same site from a starting structure with another element's atom in the empty site, 0.06 eV higher (its largest move is Ag's 4.58 Å and its shortest new contact is Ag–P at 2.49 Å); the same site from a starting structure with an anion in the empty site, 0.18 eV higher (its largest move is P's 2.71 Å and its shortest new contact is P–P at 2.26 Å).", "The remaining notes are on the crystal's structure and ground state.", "At its size, the gap in r²SCAN is typically 20 to 40% too narrow, by our tests, and can be under half the real one."]}, "run_times": {"this_property": ["The learned potential PET-OMat, relaxations of a supercell with a vacancy (65 atoms, 1 defect position): 36 s on 16 vCPUs (Intel Xeon).", "r²SCAN relaxation in a fixed cell, 8 runs (6 k-points): from 21 s (65 atoms, 7 steps) to 74 s (65 atoms, 9 steps) on 16 vCPUs, summing to 6.4 min.", "r²SCAN single point, 17 runs: from 7 s (22 atoms, 108 k-points) to 2.2 min (65 atoms, 36 k-points, spin-polarised) on 16 vCPUs, summing to 14 min.", "r²SCAN single point (22 atoms, 18 k-points): 9 s on 4 vCPUs (AMD EPYC).", "r²SCAN relaxation in a fixed cell (65 atoms, 6 k-points, 6 steps): 2.6 min on 4 vCPUs (Intel Xeon).", "r²SCAN single point, 4 runs (65 atoms, 6 k-points, spin-polarised): 2.5 to 6.7 min each on 4 vCPUs (Intel Xeon), summing to 17 min.", "r²SCAN single point (65 atoms, 36 k-points): 65 s on 16 vCPUs (Intel Xeon).", "Together these used 7.2 vCPU-hours.", "Its runs, timed or not, include those on the perfect crystal, but not any shared ones behind its element's energy.", "Besides those, the learned potential PET-OMat, relaxations with an atom of another element moved into the empty site: 12 min on 16 vCPUs (AMD EPYC), for 64 vacancies at once."]}}